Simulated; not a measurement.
{"formula": "VFe4Ni15", "space_group": "P4/mmm", "property": "Bader charges", "method": {"name": "r²SCAN, with Bader's analysis of the density", "program": "our DFT code", "known_error": "In our tests on over 100 crystals, our DFT code's and VASP's mean charges of an element differed by 0.01 e in the median, and by about 0.3 e at most, in perchlorates, where our DFT code's match a calculation with all the electrons."}, "notes": ["Sites are numbered by element in the order of the structure's list, and are given only where an element's atoms differ by 0.05 e or more.", "A Bader charge is not an oxidation state: in a salt it's usually smaller, and in an alloy it also counts how the atoms share the space.", "Our own script averages the atoms' charges, and gives any maximum of the density on a bond between two like atoms of a non-metal or metalloid to those atoms.", "Electrons between the atoms, as in an electride, count as an atom's unless the density has a maximum there.", "The remaining notes are on the crystal's structure and ground state.", "r²SCAN puts the magnetic metals Cr, Fe and Co too low in energy beside many of their compounds, so one that has been made can seem unstable, most of all where that element is among its competing phases.", "r²SCAN can give a metal moments that are too large, or that the real one lacks, and can choose the wrong order."], "caution": "The crystal's structure or ground state is in some doubt; see the notes after the results.", "structure": {"cell": {"a": 3.513, "c": 17.6}, "sites": [["V", "1a", 0, 0, 0], ["Fe", "2g", 0, 0, 0.2014], ["Fe", "2g", 0, 0, 0.4002], ["Ni", "1c", 0.5, 0.5, 0], ["Ni", "2e", 0, 0.5, 0.5], ["Ni", "2h", 0.5, 0.5, 0.1997], ["Ni", "2h", 0.5, 0.5, 0.4], ["Ni", "4i", 0, 0.5, 0.0994], ["Ni", "4i", 0, 0.5, 0.3002]], "relaxed_in": "r²SCAN", "starting_structure": "a calculated one from the Alexandria database"}, "values": {"mean_charges_e": {"V": 1.16, "Fe": 0.53, "Ni": -0.22}, "charges_of_unlike_sites_e": {"Ni1": -0.39, "Ni2": -0.18, "Ni3": -0.17, "Ni4": -0.18, "Ni5": -0.28, "Ni6": -0.18}, "mean_basin_volumes_Å3": {"V": 9.0, "Fe": 10.1, "Ni": 11.2}}, "ground_state": {"method": "r²SCAN", "program": "our DFT code", "energy_above_hull_meV_per_atom": 12, "magnetic_order": "antiferromagnetic", "kind_of_order_is_decided_in_this_method": false}, "notes_on_the_results": {"notes": ["The remaining notes are on the crystal's structure and ground state.", "The magnetic order is undecided, since the lowest states are too close to rank with confidence."]}, "run_times": {"this_property": ["Our DFT code, r²SCAN single point with Bader charges (40 atoms, 484 k-points, spin-polarised): 9.8 min on 16 vCPUs (Intel Xeon)."]}}